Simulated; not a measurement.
{"formula": "ThHTeI", "space_group": "R3m", "property": "phonon spectrum", "method": {"name": "harmonic phonons by finite displacements in r²SCAN+rVV10", "program": "The DFT code for the forces and phonopy 4.13 for the interpolation, with our own scripts for the force constants and sums", "known_error": "In our tests of r²SCAN on insulators without moments, the highest optical frequency at Γ, without any longitudinal shift, was typically 1.3% from the measured one (91 crystals) and the entropy at 298 K 1.2% (62), with nine in ten within about 6 and 4%, but one soft polar mode was 30% too low."}, "notes": ["The force constants are from frozen waves at 8 distinct wavevectors, on a superlattice that is at least 16 Å across.", "The LO–TO splitting is from Born charges and ε∞ found by perturbation theory with r²SCAN.", "The optical frequencies at Γ are without the shift of the longitudinal modes.", "The sums over the modes are given whether or not the crystal survives to each temperature, and leave out anharmonicity and thermal expansion.", "An instability between the calculated wavevectors could be missed, as could a weak one to a uniform strain.", "The Debye temperature is that of a Debye spectrum with the same mean frequency, and can lie far from the usual one, which rests on the sound waves.", "The dispersion's lines are in the reciprocal axes of the conventional cell, and run from Γ up to the wave that doubles the primitive cell. A point with * is interpolated, which is least sure for the lowest branches, and can make a real mode imaginary. At ζ = 0 the longitudinal modes have their shift for that direction.", "Wavevectors q are in the reciprocal axes of the conventional cell.", "The vibrations are calculated without spin–orbit coupling, which can shift them with such heavy atoms.", "The remaining notes are on the crystal's structure and ground state.", "The gap in r²SCAN+rVV10 is typically 20 to 30% too narrow, by our tests.", "With spin–orbit coupling a gap in r²SCAN+rVV10 is usually too narrow, so it needn't be nearer the real one than the gap without."], "values": {"has_imaginary_modes": false, "highest_frequency_cm-1": 1004, "optical_frequencies_at_gamma_cm-1": [81, 81, 120, 120, 127, 172, 746, 933, 933], "highest_longitudinal_frequency_at_gamma_cm-1": 1004, "frequencies_at_zone_boundary_cm-1": {"q = (0, 0, 3/2)": [16, 16, 34, 79, 79, 121, 121, 122, 179, 750, 934, 934], "q = (1/2, 0, 1/2)": [57, 67, 90, 98, 103, 115, 116, 133, 166, 734, 918, 996], "q = (0, 1/2, 1)": [58, 69, 88, 98, 103, 115, 117, 133, 163, 734, 918, 994]}, "dispersion_cm-1": {"(ζ, 0, 0)": {"ζ = 0": [0, 0, 0, 81, 81, 120, 127, 143, 172, 746, 933, 1004], "ζ = 3/8*": [51, 62, 89, 93, 103, 111, 117, 138, 163, 736, 919, 995], "ζ = 3/4": [34, 48, 74, 85, 97, 115, 119, 147, 161, 740, 924, 986], "ζ = 9/8*": [28, 30, 43, 81, 86, 120, 120, 135, 172, 746, 930, 967], "ζ = 3/2": [58, 69, 88, 98, 103, 115, 117, 133, 163, 734, 918, 994]}, "(ζ, ζ, 0)": {"ζ = 0": [0, 0, 0, 81, 81, 120, 127, 143, 172, 746, 933, 1004], "ζ = 1/6*": [39, 56, 80, 88, 98, 113, 121, 146, 158, 738, 926, 990], "ζ = 1/4": [56, 77, 92, 96, 101, 109, 125, 134, 157, 735, 925, 983], "ζ = 1/3*": [60, 87, 94, 98, 100, 111, 128, 130, 153, 735, 927, 979], "ζ = 1/2": [58, 69, 88, 98, 103, 115, 117, 133, 163, 734, 918, 994]}, "(0, 0, ζ)": {"ζ = 0": [0, 0, 0, 81, 81, 120, 120, 128, 178, 750, 933, 933], "ζ = 3/8*": [6, 6, 12, 81, 81, 120, 120, 127, 178, 750, 933, 933], "ζ = 3/4*": [11, 11, 23, 80, 80, 120, 120, 125, 179, 750, 934, 934], "ζ = 9/8*": [15, 15, 31, 79, 79, 121, 121, 123, 179, 750, 934, 934], "ζ = 3/2": [16, 16, 34, 79, 79, 121, 121, 122, 179, 750, 934, 934]}}, "density_of_states": {"bin_width_cm-1": 100, "percent_of_modes": [36, 39, 0, 0, 0, 0, 0, 8, 0, 17, 0]}, "mean_frequency_cm-1": 297, "mean_frequency_by_element_cm-1": {"Th": 106, "H": 881, "Te": 109, "I": 90}, "debye_temperature_of_the_mean_frequency_K": 569, "widest_gap_cm-1": 555, "branch_groups": [{"branches": 9, "range_cm-1": [0, 179], "kinetic_energy_percent": {"I": 33, "Te": 33, "Th": 33}}, {"branches": 1, "range_cm-1": [734, 750], "kinetic_energy_percent": {"H": 100}}, {"branches": 2, "range_cm-1": [918, 1004], "kinetic_energy_percent": {"H": 100}}], "zero_point_energy_meV_per_atom": 55.1, "vibrational_free_energy_meV_per_atom": {"50 K": 54, "100 K": 49, "200 K": 26, "298 K": -5, "600 K": -138, "1000 K": -370}, "vibrational_entropy_J_per_K_mol_atoms": {"50 K": 5.9, "100 K": 14.9, "200 K": 26.7, "298 K": 34.4, "600 K": 49.4, "1000 K": 61.5}, "isochoric_heat_capacity_J_per_K_mol_atoms": {"50 K": 9.9, "100 K": 15.5, "200 K": 18.3, "298 K": 20.0, "600 K": 22.9, "1000 K": 24.1}, "isochoric_specific_heat_at_298_K_J_per_g_K": 0.164, "mean_on_site_force_constant_N_per_m": {"Th": 188, "H": 47, "Te": 99, "I": 67}, "rms_displacement_along_one_axis_at_298_K_Å": {"Th": 0.089, "H": 0.158, "Te": 0.101, "I": 0.11}, "rms_displacement_along_one_axis_at_0_K_Å": {"Th": 0.03, "H": 0.14, "Te": 0.038, "I": 0.041}, "rms_displacement_by_axis_at_298_K_Å": {"Th": {"c": 0.109, "perpendicular to c": 0.077}, "H": {"c": 0.179, "perpendicular to c": 0.147}, "Te": {"c": 0.102, "perpendicular to c": 0.1}, "I": {"c": 0.107, "perpendicular to c": 0.111}}}, "structure": {"cell": {"a": 4.163, "c": 22.671}, "sites": [["Th", "3a", 0, 0, 0], ["H", "3a", 0, 0, 0.3278], ["Te", "3a", 0, 0, 0.754], ["I", "3a", 0, 0, 0.5684]], "relaxed_in": "r²SCAN+rVV10", "starting_structure": "a calculated one from the Alexandria database"}, "ground_state": {"method": "r²SCAN+rVV10", "program": "dft", "energy_above_hull_meV_per_atom": 0, "magnetic_order": "none"}, "notes_on_the_results": {"notes": ["The zone's boundary is listed only where a wave doubles the cell. The softest mode there has 49% of its kinetic energy on Th, 26% on Te and 25% on I, and moves the atoms mostly perpendicular to c."]}, "run_times": {"this_property": ["r²SCAN+rVV10 single point, 9 runs (4 atoms, 256 k-points): 26 to 48 s each on 4 vCPUs (Intel Xeon), summing to 6.6 min.", "r²SCAN+rVV10 single point, 48 runs: from 8 s (8 atoms, 128 k-points) to 45 s (16 atoms, 64 k-points) on 16 vCPUs, summing to 17 min.", "r²SCAN DFPT permittivity and Born charges with their ground state (4 atoms, 196 k-points, further k-points of its own for the field's response): 44 s on 4 vCPUs (Intel Xeon).", "phonopy, phonon spectrum and thermal properties from given force constants (4 atoms): 2 s on 4 vCPUs (Intel Xeon).", "phonopy, phonon density of states from given force constants (4 atoms): 1 s on 4 vCPUs (Intel Xeon).", "phonopy, phonon dispersion from given force constants (4 atoms): 1 s on 4 vCPUs (Intel Xeon).", "Together these used 5.1 vCPU-hours."]}}